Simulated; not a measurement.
{"formula": "ZrAu6Al", "space_group": "C2/m", "property": "electric field gradients and quadrupole couplings", "method": {"name": "r²SCAN", "program": "dft", "known_error": "These runs use's own PAW data, which differ from the ground state's."}, "notes": ["The gradients are for atoms at rest. Vzz is the tensor's principal value of largest size. A coupling is the size of eQVzz/h, for the isotope's tabulated quadrupole moment Q (Stone, IAEA, INDC(NDS)-0833, 2021). A site's number counts its element's sites in the structure's order.", "Spin–orbit coupling is left out, which can move the gradients at and beside Au. In our tests it moved some heavy elements' by next to nothing, and Bi's in Bi₂Se₃ by over half."], "caution": "Some of these results are doubtful; see the notes after them.", "values": {"sites": {"Zr": {"Vzz_1e21_V_per_m2": 2.93, "asymmetry": 0.63, "isotope": "91Zr", "quadrupole_coupling_size_MHz": 12.4, "highest_NQR_line_MHz": 3.5}, "Au1": {"Vzz_1e21_V_per_m2": 10.1, "asymmetry": 0.39, "Vzz_axis": "at 72° to its shortest bond (to Al)", "isotope": "197Au", "quadrupole_coupling_size_MHz": 134, "highest_NQR_line_MHz": 68.5}, "Au2": {"Vzz_1e21_V_per_m2": -4.87, "asymmetry": 0.99, "isotope": "197Au", "quadrupole_coupling_size_MHz": 64.4, "highest_NQR_line_MHz": 37.1}, "Au3": {"Vzz_1e21_V_per_m2": 3.57, "asymmetry": 0.85, "Vzz_axis": "at 52° to its shortest bond (to Al)", "isotope": "197Au", "quadrupole_coupling_size_MHz": 47.3, "highest_NQR_line_MHz": 26.3}, "Al": {"Vzz_1e21_V_per_m2": -1.43, "asymmetry": 0.52, "isotope": "27Al", "quadrupole_coupling_size_MHz": 5.05, "highest_NQR_line_MHz": 1.45}}}, "structure": {"cell": {"a": 9.092, "b": 4.325, "c": 7.906, "beta": 115.53}, "sites": [["Zr", "2a", 0, 0, 0], ["Au", "4i", 0.2333, 0, 0.3785], ["Au", "4i", 0.2519, 0, 0.8646], ["Au", "4i", 0.4878, 0, 0.2557], ["Al", "2c", 0, 0, 0.5]], "relaxed_in": "r²SCAN", "starting_structure": "a calculated one from the Alexandria database"}, "ground_state": {"method": "r²SCAN", "program": "dft", "energy_above_hull_meV_per_atom": 57, "magnetic_order": "none"}, "notes_on_the_results": {"notes": ["By Löwdin's projections in the DFT code, Au1's d orbitals hold 9.67 electrons, and dxy + dx²−y² − (dxz + dyz)/2 − dz² is +0.03, with z along the axis of Vzz; Au2's d orbitals hold 9.64 electrons, and dxy + dx²−y² − (dxz + dyz)/2 − dz² is +0.03, with z along the axis of Vzz; Au3's d orbitals hold 9.67 electrons, and dxy + dx²−y² − (dxz + dyz)/2 − dz² is 0.00, with z along the axis of Vzz. These counts move charge from anions to cations, so they compare only between sites with like neighbours, and to about 0.03 electron. A positive imbalance makes Vzz more positive, but uneven p orbitals, which aren't counted, often outweigh it.", "The gradient at Au1, Au2 and Au3 is less sure than the known error says. Those of linear gold(I) were 11 to 38% too small, and those of square-planar gold(III) up to 1.9 mm/s off, most of all where the measured one is near zero.", "At Zr and Al, a coarser mesh of k-points may change the gradient by up to a quarter, or by 0.04 × 10²¹ V/m² where it is small.", "Where the asymmetry is near 1, Vzz's sign and axis say little."]}, "run_times": {"this_property": ["r²SCAN single point with electric field gradients (8 atoms, 2,880 k-points): 1.9 min on 16 vCPUs (Intel Xeon).", "r²SCAN single point with electric field gradients on a coarser k-mesh as a check (8 atoms, 1,536 k-points): 2.2 min on 4 vCPUs (Intel Xeon).", "r²SCAN single point (8 atoms, 720 k-points): 17 s on 16 vCPUs (AMD EPYC).", "Together these used 43 vCPU-minutes."]}}